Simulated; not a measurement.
{"formula": "La8Ag2In", "space_group": "C2/m", "property": "plasma frequency and Fermi velocity", "method": {"name": "r²SCAN", "program": "The DFT code and BoltzTraP2 26.3.1", "known_error": "In our tests on 28 metals, its plasma frequencies missed the measured ones by 13% in the median and were mostly too high, most of all in the magnets Fe and FeSn, at 1.7 and 2.6 times the measured."}, "notes": ["BoltzTraP2 interpolated the bands from 1241 irreducible k-points. The sums over the Fermi surface are at 300 K, without spin–orbit coupling. The plasma frequency is Drude's, unscreened. All electrons are taken to have one mean free path λ, which isn't calculated. Correlations that make electrons heavier are left out."], "structure": {"cell": {"a": 17.12, "b": 5.469, "c": 8.852, "beta": 119.67}, "sites": [["La", "4i", 0.0972, 0, 0.4516], ["La", "4i", 0.1855, 0, 0.9698], ["La", "4i", 0.3552, 0, 0.7912], ["La", "4i", 0.4292, 0, 0.2746], ["Ag", "4i", 0.278, 0, 0.3848], ["In", "2a", 0, 0, 0]], "relaxed_in": "r²SCAN", "starting_structure": "a calculated one from the Alexandria database"}, "values": {"plasma_frequency_eV": 2.5, "rms_fermi_velocity_1e5_m_per_s": 2.65, "resistivity_times_mean_free_path_1e-16_ohm_m2": 22.8, "lowest_plasma_frequency_eV": 2.13, "highest_plasma_frequency_eV": 2.74, "resistivity_times_mean_free_path_along_best_axis_1e-16_ohm_m2": 18.9, "resistivity_times_mean_free_path_along_worst_axis_1e-16_ohm_m2": 29.3}, "ground_state": {"method": "r²SCAN", "program": "dft", "energy_above_hull_meV_per_atom": 33, "magnetic_order": "none"}, "notes_on_the_results": {"notes": ["The plasma frequency is 2.74 eV along b, 2.59 at 14° from the normal to the bc plane and 2.13 at 14° from c, with a root mean square of 2.50. On their own k-mesh, these sums have 1.11 states per eV and atom at the Fermi level.", "The resistivity times λ is 18.9 × 10⁻¹⁶ Ω m² along b, 22.5 at 13° from the normal to the bc plane and 29.3 at 13° from c, with a harmonic mean of 22.8."]}, "run_times": {"this_property": ["r²SCAN single point with band energies, 7 runs (11 atoms, 120 k-points): from 16 s (bands at 72 k-points) to 99 s (bands at 1,241 k-points) on 16 vCPUs, summing to 4.7 min.", "BoltzTraP2, band interpolation and Boltzmann transport, 4 runs (11 atoms): from 3 s (8 bands, 72 irreducible k-points) to 10 s (9 bands, 1,241 irreducible k-points) on 4 vCPUs (AMD EPYC), summing to 25 s.", "Together these used 77 vCPU-minutes."]}}